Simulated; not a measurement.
{"step": "RhH(CO)3* → RhH(CO)2* + CO*", "face": "Rh(111)", "about": "Part of a network of reactions for the thermal atomic layer deposition of Rh on itself. The slab was cut from the crystal at rev-vdW-DF2's lattice (a = 3.811 Å), and is 6.6 Å thick, with its lowest 50% of atoms held. In rev-vdW-DF2's tests of this slab with Cl, CO and an adatom, a finer k-mesh than the energies' moved an energy of adsorption by up to 0.01 eV (0.6%), a wider cell (where the site was the same) by 0.04 eV (2.1%), and more held layers by 0.06 eV (3.0%), where the percentages are of those energies' mean size. The clean slab has no moment in rev-vdW-DF2, but r²SCAN+rVV10 has a magnetic state that is 3 meV an atom lower, which isn't used.", "method": "Plane-wave PAW DFT in our DFT code. rev-vdW-DF2 made the structures and vibrations, from starts that learned potentials proposed, and r²SCAN+rVV10, optB88-vdW and RPBE are single points on those structures. optB88-vdW is close kin to rev-vdW-DF2, so their agreement shows little, and RPBE has no dispersion, so it binds large fragments too weakly. A star marks what is adsorbed. Each fragment is alone in its cell on a clean face, where a film that grows is crowded and rough. Energies are electronic, with no zero-point energy unless they say so. The slab is Rh64, with its lowest 32 atoms held, in a cell of 1.01 nm² by 25 Å, with a dipole correction. Its k-mesh is 2×2 shifted for structures and 3×3 shifted for energies, which are extrapolated from a Gaussian smearing of 0.2 eV. Each energy had a search for lower electronic states. rev-vdW-DF2's also tested for a magnet, and the other methods have spin only where it found one. Wavenumbers are with the slab held still, so by the reduced mass the stretch of a bond to one of its atoms is too low, by up to about half where that atom is much the lighter. Reactants and products are each at their lowest found, and apart, from runs that aren't among those timed here. Atoms count as bonded within 1.22 times the sum of their covalent radii plus 0.1 Å, and hollows of different stacking aren't told apart.", "search": "The learned potential PET-MAD began 18 scans and 40 guesses with the bonds half made, and refined the lowest, which it also tried at 24 other places. Another learned potential climbed from 32 copies of the lowest tops. DFT tried 4 of the lowest paths, and a lower one may exist. Moves between sites and conformers are taken to be faster than the step. One calculator jumped between all these structures, which is the likely cause of any warning on its trajectory's energy.", "known_errors": ["Against 15 barriers of small molecules on Ru, Rh, Ir and NiAl, derived from measurements (three are those of functionals that match molecular beams, one of them RPBE), the mean absolute error was 0.41 eV (46% of the mean size) in rev-vdW-DF2, 0.50 (55%) in r²SCAN+rVV10, 0.35 (39%) in optB88-vdW and 0.16 (18%) in RPBE. On average rev-vdW-DF2 put the 7 from the gas 0.56 eV (77%) too low, the 5 splittings on the surface 0.29 eV (31%) too low and the 3 recombinations 0.28 eV (22%) too high. In rev-vdW-DF2, 29 differences between them of over 0.2 eV (0.87 on average) were 58% off, and 86% had the right sign. So rev-vdW-DF2 missed our pass mark (0.2 eV and 25%, with differences under 50% off and 85% right in sign). RPBE met it. Trends between faces are barely tested. No measured case had a halogen, a precursor or a large ligand, or was on Mo or a silicide.", "In all 26 whole reactions that were checked against tabulated enthalpies (of metal halides, carbonyls and RuO₄), all four methods put the way from the gaseous precursor to the film too far uphill, by a mean 1.6 to 1.9 eV a molecule (47% to 57% of the mean size). Their spread doesn't show this error, and how it's shared among the steps is unknown.", "A random 162 steps were searched again on PET-MAD alone, about three times as hard and from another seed. In rev-vdW-DF2 its top was over 0.1 eV lower (about 14% of a typical barrier) in 24, and that much higher in 11. Only 10 of the lower ones were converged saddles that lead to the products, and those were at most 0.5 eV lower.", "As a test of the program alone, VASP made r²SCAN+rVV10 single points on the same structures for 1099 steps of smaller fragments without spin. Its barriers differed from our DFT code's by a mean 0.004 eV (0.6% of their mean size), and by at most 0.03."], "outcome": "The top is a saddle that was converged on DFT's forces, with a negative curvature along its mode. DFT relaxations from its two sides gave the structures before and after it. Those could stop at 0.05 eV/Å, so either may be a shelf and no true minimum.", "top_above_the_reactants_eV": {"rev-vdW-DF2": 0.24, "r²SCAN+rVV10": 0.23, "optB88-vdW": 0.19, "RPBE": 0.26, "range": "0.07 eV, 30% of their mean size (0.05 eV without RPBE)"}, "reaction_energy_eV": {"rev-vdW-DF2": -0.42, "r²SCAN+rVV10": -0.49, "optB88-vdW": -0.34, "RPBE": -0.19, "range": "0.30 eV, 83% of their mean size (0.15 eV without RPBE)", "signs": "agree"}, "rates": {"about": "By transition-state theory, at kT/h over the highest in free energy of the top and the two sides, with no tunnelling, diffusion or count of equivalent paths. Where two fragments meet, a constant is per site, and is to be multiplied by both coverages. The adsorbate's atoms vibrate harmonically on a rigid slab, with imaginary modes and those under 50 cm⁻¹ raised to that, which understates the entropy of what is loosely bound.", "°C": [200, 300, 400], "forward": {"rev-vdW-DF2_zero_point_change_to_the_top_eV": -0.02, "rev-vdW-DF2_prefactor_over_the_top_at_300_°C_per_s": "6.3e+12", "log10_rate_constant_per_s": {"rev-vdW-DF2": [10.4, 10.8, 11.2], "r²SCAN+rVV10": [10.5, 10.9, 11.2], "optB88-vdW": [10.9, 11.3, 11.5], "RPBE": [10.2, 10.7, 11.0], "range": [0.7, 0.6, 0.5], "range_without_RPBE": [0.5, 0.5, 0.3]}}, "backward": {"rev-vdW-DF2_zero_point_change_to_the_top_eV": 0.02, "rev-vdW-DF2_prefactor_over_the_top_at_300_°C_per_s": "3.2e+13", "log10_rate_constant_per_s": {"rev-vdW-DF2": [6.3, 7.6, 8.5], "r²SCAN+rVV10": [5.6, 7.0, 8.0], "optB88-vdW": [7.6, 8.6, 9.4], "RPBE": [8.5, 9.4, 10.0], "range": [2.9, 2.4, 2.0], "range_without_RPBE": [2.0, 1.6, 1.4]}}}, "in_rev-vdW-DF2": {"apart": {"RhH(CO)3*": "Rh to 3 Rh; C to 1 Rh; C to 3 Rh; H to 1 Rh", "RhH(CO)2*": "Rh to 3 Rh; C to 3 Rh; C to 1 Rh; H to 1 Rh", "CO*": "C to 3 Rh"}, "along_the_path": {"before": {"eV_against_the_top_on_the_structures_mesh": -0.03, "parting_Rh1–O7_Å": 2.37, "bonded": "Rh to 3 Rh; C to 1 Rh; C to 3 Rh; H to 1 Rh"}, "top": {"eV_against_the_top_on_the_structures_mesh": 0.0, "parting_Rh1–O7_Å": 2.68, "bonded": "Rh to 3 Rh; C to 1 Rh; C to 3 Rh; H to 1 Rh"}, "after": {"eV_against_the_top_on_the_structures_mesh": -0.31, "parting_Rh1–O7_Å": 3.79, "bonded": "Rh to 3 Rh; C to 1 Rh; C to 3 Rh; H to 1 Rh"}}, "at_the_top": {"bonds_to_the_slab_Å": {"Rh1–Rh(s)": [2.6, 2.74, 2.78], "C2–Rh(s)": [1.95], "C6–Rh(s)": [2.0, 2.0, 2.43], "H8–Rh(s)": [1.66]}, "own_bonds_Å": {"Rh1–C2": 2.01, "C2–O3": 1.18, "Rh1–C4": 1.88, "C4–O5": 1.15, "C6–O7": 1.2, "Rh1–H8": 1.87}, "bader_charge_e": -0.43, "bader_charges_e": {"Rh1": 0.43, "C2": 0.85, "O3": -1.08, "C4": 1.0, "O5": -1.09, "C6": 0.72, "O7": -1.08, "H8": -0.17}, "work_function_eV": {"clean": 5.43, "with_it": 5.62}, "d_band_centre_of_the_bonded_atoms_when_clean_eV": -1.77, "largest_move_of_a_slab_atom_Å": 0.17, "wavenumbers_cm-1": "67i 44 53 66 77 98 150 175 218 276 342 355 365 374 391 419 445 463 500 931 1588 1667 1788 2015", "structure_Å": "Rh1 0.00 0.00 2.27; C2 -1.94 0.46 2.06; O3 -2.77 0.53 2.90; C4 0.35 1.58 3.23; O5 0.56 2.57 3.78; C6 2.82 -0.34 1.49; O7 2.63 -0.34 2.67; H8 -0.24 -1.79 1.77; Rh(s) -0.20 -1.73 0.10; Rh(s) -1.61 0.65 0.15; Rh(s) 1.15 0.66 0.03; Rh(s) 2.51 -1.73 0.08; Rh(s) 3.86 0.64 0.10"}}, "notes_on_the_results": {"doubts": ["RhH(CO)3* has a ligand that touches its Rh only by another atom than the usual C, which is 2.66 Å away.", "RhH(CO)2* has a ligand that touches its Rh only by another atom than the usual C, which is 2.62 Å away."]}, "run_times": ["a search for a fragment's poses with the learned potential PET-MAD (72 atoms): 1,164 s on 16 vCPUs (AMD EPYC).", "a search for a step's saddles with the learned potential PET-MAD (72 atoms): 1,243 s on 16 vCPUs (AMD EPYC).", "rev-vdW-DF2 search for a saddle and its ends in our DFT code, with the learned potential PET-MAD choosing the steps, 2 runs (72 atoms): 522 to 795 s each on 16 vCPUs (AMD EPYC).", "rev-vdW-DF2 relaxation of a slab in our DFT code (64 atoms): 27 s on 16 vCPUs (AMD EPYC).", "rev-vdW-DF2 single point on a slab in our DFT code, with a search for lower electronic states, 3 runs (64 to 72 atoms): 18 to 437 s each on 16 vCPUs (AMD EPYC).", "r²SCAN+rVV10 single point on a slab in our DFT code, with a search for lower electronic states, 2 runs (64 to 72 atoms): 101 to 196 s each on 16 vCPUs (AMD EPYC).", "optB88-vdW single point on a slab in our DFT code, with a search for lower electronic states, 2 runs (64 to 72 atoms): 40 to 66 s each on 16 vCPUs (AMD EPYC).", "RPBE single point on a slab in our DFT code, with a search for lower electronic states, 2 runs (64 to 72 atoms): 29 to 67 s each on 16 vCPUs (AMD EPYC).", "searches for saddles and their ends with a learned potential, and not DFT (72 atoms): 24 s on one shared H100.", "rev-vdW-DF2 force constants of an adsorbate by finite differences in our DFT code, 2 runs (72 atoms): 505 to 526 s each on 16 vCPUs (AMD EPYC)."]}